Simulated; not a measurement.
{"material": "amorphous Al₀.₅Ti₀.₅O₁.₅N₀.₁₇ on monolayer WSe₂", "family": "amorphous insulators on monolayer channels", "design": {"channel": "WSe2", "host": "Al", "guest": "Ti", "share": 0.5, "nitrogen": 0.1}, "what": "one periodic stack of amorphous Al₀.₅Ti₀.₅O₁.₅N₀.₁₇ and monolayer WSe₂, with two interfaces", "formula": "Al25Ti25W12H8N9O78Se24", "method": "A stack is periodic, with one perfect trigonal prismatic sheet of 12 formula units between the two faces of a film of the insulator. The film was melted and quenched alone by the learned potential PET-MAD, with every mass set to 25 u, and four hydrogens on each face, which extra anions balance (two H₂O in an oxide). Restraints kept it within 21 Å, the anions apart, and each hydrogen on an anion near its face. That potential, with D3's dispersion, laid the sheet on the film and set the stack's height. Then r²SCAN+rVV10 relaxed its atoms for up to about eight steps at Γ, and r²SCAN at one other k-point lined up the sheet and the film's middle by the potentials at their atoms. The insulator's edges are medians over 6 cells of the glass alone, which PET-MAD quenched and r²SCAN relaxed. They are from PBE0 with 1/ε∞ of exact exchange, in one snapshot of PET-MAD's zero-point and 300 K vibrations. The sheet is cut from the 2H crystal, as r²SCAN+rVV10 relaxes that. Its edges are the free sheet's in HSE06, each moved as spin–orbit coupling moves r²SCAN's. The code is our DFT code, but for the crystal, the spin–orbit shifts and the glass's ε∞, which are VASP's.", "check_against_measurements": {"summary": "This method failed its check, against 20 barriers for holes by photoemission on MoS₂ and WS₂ of one or more layers. A change of insulator was 1.31 eV off (root mean square), where 0.5 was allowed and predicting no change gives 1.28. The values were 1.0 eV off, and the worst, one each of TiO₂ and ZnO, 2.5 eV. Three changes of channel on silica were 0.95 eV off, against 0.57. Six conduction edges by internal photoemission were from 0.4 eV too low to 1.4 eV too high. These figures are from before hydrogen was tethered to the anions in the melt. The channel's gap, which the barrier for electrons subtracts, is unchecked, as are the density, the permittivity and the bonds.", "properties": {}}, "caveats": ["The barriers rest on the dipoles of the film's faces, which the potential and the assumed amount of hydrogen set, and the standard errors leave that out. The potential feels no long-range field, and nothing keeps a film unpolarised. So a stack's barriers are for the film's middle, between faces whose own can differ by 2 eV. An insulator that is grown on a sheet may meet it quite differently, and its screening of the sheet's gap isn't included.", "A stack has a gap if r²SCAN gives it over 0.3 eV at its one k-point. The others are averaged in, and the mean is unsound if they are the majority.", "By our own rule, a cell is partly crystallised if its cations' strongest Bragg peak is over half a perfect crystal's. Glassy ones have 0.15 to 0.4 of it, and some lie between.", "The hybrid's gaps of these glasses can miss those of real films by about 2 eV either way. Silica's is 9.9 eV against a measured 8.9 (Afanas'ev and Stesmans, 2000).", "The quick quench leaves defects in some films, such as molecules of water, or silicon with under four anions."], "this_stack": {"electron_barrier_ev": 0.366, "hole_barrier_ev": 2.736, "r2scan_gap_at_one_k_point_ev": 1.591}, "mean_of_all_stacks": {"electron_barrier_ev": 0.276, "hole_barrier_ev": 2.832, "percent_with_a_gap": 100.0}, "partly_crystallised": false, "strongest_bragg_peak_of_the_cations": 0.202, "closest_pair_across_without_hydrogen": {"atoms": "Se–O", "angstrom": 3.14}, "hydrogens_on_no_anion": 0, "oxygens_with_two_or_more_hydrogens": 0, "quench_ps": 14.7, "structure_from_learned_potential": {"lattice_angstrom": [[11.424, 0.0, 0.0], [-5.712, 9.894, 0.0], [0.0, 0.0, 24.923]], "sites_fractional": [["W", 0.1672, 0.6801, 0.0699], ["Se", 0.8354, 0.3473, 0.0026], ["Se", 0.833, 0.3464, 0.1364], ["W", 0.3341, 0.0121, 0.0688], ["Se", 0.0013, 0.6808, 0.0031], ["Se", 0.0, 0.6787, 0.1365], ["W", 0.1678, 0.1826, 0.07], ["Se", 0.8356, 0.8485, 0.0047], ["Se", 0.8345, 0.8468, 0.1372], ["W", 0.3344, 0.5136, 0.07], ["Se", 0.0002, 0.18, 0.0034], ["Se", 0.0011, 0.181, 0.1373], ["W", 0.5006, 0.8466, 0.07], ["Se", 0.1676, 0.5134, 0.0034], ["Se", 0.1675, 0.5136, 0.1368], ["W", 0.5003, 0.348, 0.0686], ["Se", 0.1672, 0.0144, 0.0041], ["Se", 0.1693, 0.0154, 0.1356], ["W", 0.6672, 0.6801, 0.0703], ["Se", 0.3332, 0.3476, 0.0025], ["Se", 0.3355, 0.3478, 0.1366], ["W", 0.8341, 0.0145, 0.0707], ["Se", 0.5012, 0.6802, 0.0032], ["Se", 0.5007, 0.6803, 0.137], ["W", 0.6686, 0.1801, 0.069], ["Se", 0.334, 0.8453, 0.0027], ["Se", 0.3335, 0.8471, 0.1367], ["W", 0.8342, 0.5134, 0.0694], ["Se", 0.5011, 0.18, 0.0022], ["Se", 0.4998, 0.1799, 0.1336], ["W", 0.001, 0.8461, 0.0704], ["Se", 0.6684, 0.5148, 0.0026], ["Se", 0.667, 0.5124, 0.1361], ["W", 0.0006, 0.3467, 0.0701], ["Se", 0.6681, 0.0125, 0.003], ["Se", 0.6664, 0.0142, 0.1369], ["O", 0.5755, 0.2047, 0.2487], ["O", 0.6862, 0.9782, 0.4135], ["O", 0.1767, 0.3878, 0.5528], ["O", 0.4835, 0.1505, 0.4983], ["Al", 0.9164, 0.4625, 0.463], ["N", 0.9261, 0.6988, 0.8023], ["Al", 0.5695, 0.6288, 0.7081], ["Al", 0.4718, 0.632, 0.3242], ["O", 0.3071, 0.1538, 0.4309], ["Ti", 0.7297, 0.7787, 0.5062], ["O", 0.5204, 0.9296, 0.5026], ["O", 0.9897, 0.453, 0.7699], ["Ti", 0.28, 0.8481, 0.7228], ["O", 0.4154, 0.4877, 0.5683], ["O", 0.3402, 0.2376, 0.7643], ["Al", 0.9506, 0.5908, 0.7525], ["O", 0.905, 0.4588, 0.3933], ["O", 0.4707, 0.261, 0.3387], ["Al", 0.7923, 0.2968, 0.6202], ["Ti", 0.9475, 0.0804, 0.7792], ["Ti", 0.1229, 0.3396, 0.4321], ["O", 0.585, 0.9501, 0.6162], ["O", 0.2674, 0.2055, 0.5359], ["Al", 0.2663, 0.5733, 0.6912], ["Al", 0.8563, 0.0672, 0.4443], ["O", 0.29, 0.6892, 0.7445], ["Ti", 0.7346, 0.6342, 0.3274], ["O", 0.0522, 0.8654, 0.8918], ["N", 0.2808, 0.8426, 0.6476], ["O", 0.8124, 0.1102, 0.5081], ["Ti", 0.532, 0.8437, 0.4307], ["Ti", 0.0982, 0.8257, 0.6396], ["O", 0.469, 0.1484, 0.6348], ["O", 0.046, 0.1615, 0.4775], ["O", 0.5055, 0.4463, 0.7114], ["O", 0.7797, 0.1006, 0.7735], ["O", 0.7991, 0.8918, 0.7941], ["Al", 0.5811, 0.5234, 0.5769], ["Ti", 0.3886, 0.3098, 0.3841], ["Ti", 0.1269, 0.4188, 0.7917], ["O", 0.9132, 0.7829, 0.3331], ["O", 0.7651, 0.4212, 0.5902], ["O", 0.0648, 0.0471, 0.2895], ["O", 0.4968, 0.3928, 0.4481], ["Al", 0.3074, 0.1148, 0.642], ["O", 0.9811, 0.872, 0.5257], ["O", 0.72, 0.2357, 0.3371], ["O", 0.1261, 0.456, 0.3783], ["Ti", 0.5497, 0.0589, 0.6611], ["Al", 0.564, 0.5657, 0.4305], ["O", 0.5301, 0.3585, 0.5504], ["Ti", 0.7667, 0.6963, 0.7994], ["Al", 0.3264, 0.338, 0.714], ["O", 0.4712, 0.97, 0.7231], ["O", 0.2368, 0.9292, 0.4839], ["O", 0.1226, 0.764, 0.5705], ["N", 0.7461, 0.729, 0.8842], ["O", 0.0355, 0.7965, 0.4324], ["Al", 0.0779, 0.8999, 0.304], ["Al", 0.399, 0.683, 0.7982], ["Al", 0.4095, 0.9824, 0.479], ["N", 0.6462, 0.6576, 0.6296], ["O", 0.7842, 0.4535, 0.7341], ["Ti", 0.2486, 0.7078, 0.5919], ["O", 0.6135, 0.2408, 0.7793], ["O", 0.6372, 0.8419, 0.6979], ["O", 0.2257, 0.0074, 0.6988], ["O", 0.7497, 0.3563, 0.4823], ["O", 0.2307, 0.6388, 0.5159], ["O", 0.4824, 0.5117, 0.3672], ["Al", 0.2752, 0.3272, 0.5836], ["Ti", 0.9882, 0.2579, 0.5415], ["O", 0.2305, 0.9168, 0.792], ["N", 0.0041, 0.1146, 0.5847], ["Ti", 0.6482, 0.9048, 0.7676], ["N", 0.7246, 0.211, 0.6828], ["Al", 0.0721, 0.7861, 0.502], ["O", 0.3242, 0.5424, 0.2864], ["O", 0.4281, 0.6213, 0.6719], ["O", 0.2278, 0.4225, 0.7293], ["O", 0.1044, 0.8367, 0.2455], ["O", 0.0084, 0.3752, 0.477], ["Al", 0.4044, 0.251, 0.4923], ["Al", 0.905, 0.8159, 0.4057], ["N", 0.5529, 0.6948, 0.4719], ["O", 0.0468, 0.9989, 0.3942], ["O", 0.6755, 0.1677, 0.5744], ["O", 0.0421, 0.2464, 0.815], ["O", 0.9544, 0.6021, 0.5052], ["O", 0.943, 0.322, 0.5964], ["O", 0.4157, 0.712, 0.5783], ["O", 0.7365, 0.6534, 0.4049], ["O", 0.5118, 0.8536, 0.8146], ["O", 0.9586, 0.8927, 0.6647], ["O", 0.2128, 0.2784, 0.3688], ["O", 0.2181, 0.9323, 0.3506], ["O", 0.5359, 0.6653, 0.7752], ["Ti", 0.056, 0.1279, 0.3492], ["Ti", 0.1733, 0.5332, 0.3109], ["Al", 0.0679, 0.8609, 0.8228], ["O", 0.6464, 0.5058, 0.8134], ["O", 0.0719, 0.7221, 0.7098], ["Ti", 0.0543, 0.0775, 0.6499], ["O", 0.633, 0.6915, 0.2955], ["Al", 0.185, 0.9704, 0.4178], ["Ti", 0.7702, 0.2669, 0.7509], ["O", 0.463, 0.9683, 0.2944], ["Al", 0.6233, 0.3042, 0.3064], ["Al", 0.6615, 0.0084, 0.5488], ["N", 0.9406, 0.188, 0.3838], ["O", 0.7274, 0.6192, 0.5334], ["Ti", 0.5619, 0.7694, 0.6258], ["Al", 0.2343, 0.0651, 0.7654], ["O", 0.9991, 0.1283, 0.712], ["O", 0.7456, 0.6747, 0.7241], ["Ti", 0.3295, 0.5606, 0.5196], ["N", 0.2574, 0.2466, 0.6501], ["Ti", 0.6061, 0.3948, 0.7599], ["O", 0.1697, 0.5676, 0.637], ["O", 0.0714, 0.0133, 0.7951], ["O", 0.1614, 0.006, 0.6024], ["O", 0.6987, 0.8669, 0.5579], ["Al", 0.8148, 0.7313, 0.6594], ["Ti", 0.344, 0.8634, 0.3424], ["Al", 0.8561, 0.5849, 0.5628], ["O", 0.0007, 0.4041, 0.2892], ["O", 0.4089, 0.9187, 0.4139], ["O", 0.2111, 0.7048, 0.3152], ["O", 0.9106, 0.6742, 0.6236], ["Ti", 0.9179, 0.3363, 0.3539], ["O", 0.2909, 0.4519, 0.4569], ["O", 0.7149, 0.4798, 0.3025], ["O", 0.4539, 0.7526, 0.364], ["O", 0.2624, 0.5435, 0.8315], ["Ti", 0.639, 0.2837, 0.5351], ["Ti", 0.0816, 0.0552, 0.5342], ["O", 0.835, 0.894, 0.4506], ["H", 0.115, 0.8923, 0.215], ["H", 0.5118, 0.211, 0.2255], ["H", 0.4989, 0.0526, 0.2721], ["H", 0.6743, 0.1381, 0.3389], ["H", 0.7011, 0.6418, 0.9058], ["H", 0.1122, 0.9448, 0.9118], ["H", 0.6957, 0.7796, 0.8914], ["H", 0.8429, 0.786, 0.8984]]}, "structure_after_r2scan": {"lattice_angstrom": [[11.424, 0.0, 0.0], [-5.712, 9.894, 0.0], [0.0, 0.0, 24.923]], "sites_fractional": [["W", 0.1336, 0.6974, 0.0716], ["Se", 0.8012, 0.3639, 0.0045], ["Se", 0.7999, 0.3636, 0.1391], ["W", 0.2999, 0.0289, 0.0709], ["Se", 0.9663, 0.6963, 0.0046], ["Se", 0.9658, 0.6952, 0.1388], ["W", 0.1342, 0.1991, 0.072], ["Se", 0.801, 0.8657, 0.0057], ["Se", 0.8006, 0.8638, 0.1394], ["W", 0.3007, 0.5308, 0.0718], ["Se", 0.967, 0.1978, 0.0051], ["Se", 0.9676, 0.1982, 0.1394], ["W", 0.4674, 0.8642, 0.0714], ["Se", 0.1336, 0.5305, 0.0049], ["Se", 0.1342, 0.5315, 0.139], ["W", 0.4657, 0.3647, 0.0711], ["Se", 0.133, 0.0314, 0.0054], ["Se", 0.1341, 0.031, 0.1381], ["W", 0.634, 0.6978, 0.072], ["Se", 0.2994, 0.3645, 0.0042], ["Se", 0.3009, 0.3649, 0.1391], ["W", 0.8008, 0.0314, 0.0725], ["Se", 0.4676, 0.6973, 0.0046], ["Se", 0.4673, 0.6979, 0.1389], ["W", 0.6347, 0.1976, 0.0714], ["Se", 0.3001, 0.8627, 0.004], ["Se", 0.3012, 0.8637, 0.1384], ["W", 0.8003, 0.5297, 0.0716], ["Se", 0.4672, 0.1973, 0.0043], ["Se", 0.4652, 0.1971, 0.1364], ["W", 0.9664, 0.8626, 0.0719], ["Se", 0.6336, 0.5308, 0.0049], ["Se", 0.6332, 0.5301, 0.1386], ["W", 0.967, 0.3642, 0.0721], ["Se", 0.6349, 0.0309, 0.0046], ["Se", 0.6332, 0.0309, 0.139], ["O", 0.5845, 0.1915, 0.2493], ["O", 0.6915, 0.9696, 0.4135], ["O", 0.1845, 0.3847, 0.5518], ["O", 0.4898, 0.145, 0.4984], ["Al", 0.9234, 0.4578, 0.4627], ["N", 0.9408, 0.6951, 0.8015], ["Al", 0.5774, 0.6263, 0.708], ["Al", 0.4759, 0.6248, 0.3238], ["O", 0.3142, 0.1487, 0.4306], ["Ti", 0.7379, 0.7735, 0.5059], ["O", 0.5277, 0.9255, 0.5022], ["O", 0.9993, 0.4473, 0.7691], ["Ti", 0.2927, 0.8487, 0.7216], ["O", 0.4242, 0.4845, 0.5676], ["O", 0.3341, 0.2294, 0.7636], ["Al", 0.9671, 0.5888, 0.7511], ["O", 0.9126, 0.4559, 0.3931], ["O", 0.4741, 0.2549, 0.337], ["Al", 0.801, 0.2946, 0.6199], ["Ti", 0.9549, 0.076, 0.7792], ["Ti", 0.1305, 0.3356, 0.4315], ["O", 0.5944, 0.9461, 0.6156], ["O", 0.2746, 0.2033, 0.5349], ["Al", 0.2747, 0.5712, 0.6909], ["Al", 0.8627, 0.061, 0.4442], ["O", 0.2993, 0.6882, 0.7438], ["Ti", 0.7451, 0.63, 0.3254], ["O", 0.0687, 0.8652, 0.8924], ["N", 0.2938, 0.8413, 0.646], ["O", 0.8199, 0.1058, 0.5078], ["Ti", 0.5364, 0.8368, 0.4303], ["Ti", 0.1063, 0.822, 0.6385], ["O", 0.4793, 0.147, 0.6351], ["O", 0.0525, 0.1564, 0.4773], ["O", 0.5124, 0.4432, 0.7116], ["O", 0.7881, 0.0957, 0.7732], ["O", 0.8055, 0.8863, 0.7941], ["Al", 0.589, 0.5184, 0.5768], ["Ti", 0.3943, 0.3043, 0.3833], ["Ti", 0.1361, 0.4127, 0.7915], ["O", 0.9231, 0.7797, 0.3321], ["O", 0.7701, 0.4171, 0.5906], ["O", 0.0716, 0.0425, 0.289], ["O", 0.5041, 0.3872, 0.4473], ["Al", 0.3163, 0.1119, 0.6409], ["O", 0.9881, 0.8678, 0.5254], ["O", 0.7234, 0.2303, 0.3394], ["O", 0.1319, 0.4495, 0.3777], ["Ti", 0.5598, 0.0556, 0.6602], ["Al", 0.571, 0.5597, 0.4291], ["O", 0.5367, 0.3534, 0.5499], ["Ti", 0.7834, 0.6961, 0.7999], ["Al", 0.3324, 0.3338, 0.7139], ["O", 0.4834, 0.9669, 0.7224], ["O", 0.2436, 0.9256, 0.4838], ["O", 0.1312, 0.76, 0.5698], ["N", 0.7638, 0.7235, 0.8851], ["O", 0.0419, 0.7915, 0.4322], ["Al", 0.0882, 0.8971, 0.3028], ["Al", 0.4052, 0.6806, 0.7985], ["Al", 0.4159, 0.977, 0.4787], ["N", 0.6549, 0.6534, 0.6296], ["O", 0.8035, 0.4555, 0.7289], ["Ti", 0.258, 0.7042, 0.591], ["O", 0.6309, 0.249, 0.7773], ["O", 0.6493, 0.8382, 0.6971], ["O", 0.2348, 0.0015, 0.6971], ["O", 0.7573, 0.3509, 0.4827], ["O", 0.2447, 0.6395, 0.5136], ["O", 0.4831, 0.5043, 0.3675], ["Al", 0.2828, 0.3245, 0.5828], ["Ti", 0.9968, 0.2559, 0.5409], ["O", 0.2406, 0.9145, 0.7906], ["N", 0.0124, 0.1116, 0.5845], ["Ti", 0.6542, 0.8979, 0.7677], ["N", 0.7357, 0.2056, 0.6824], ["Al", 0.0794, 0.7816, 0.5017], ["O", 0.3284, 0.5362, 0.2859], ["O", 0.4367, 0.62, 0.6715], ["O", 0.2358, 0.4203, 0.7286], ["O", 0.122, 0.8389, 0.2449], ["O", 0.0154, 0.3709, 0.4763], ["Al", 0.4114, 0.246, 0.4915], ["Al", 0.9121, 0.8107, 0.4046], ["N", 0.559, 0.6882, 0.4718], ["O", 0.0534, 0.995, 0.394], ["O", 0.6835, 0.1638, 0.5749], ["O", 0.0518, 0.2402, 0.8149], ["O", 0.9623, 0.5972, 0.5053], ["O", 0.9512, 0.3217, 0.5951], ["O", 0.4246, 0.709, 0.5782], ["O", 0.743, 0.6479, 0.4028], ["O", 0.5189, 0.851, 0.8149], ["O", 0.9689, 0.8886, 0.6646], ["O", 0.2177, 0.2719, 0.369], ["O", 0.2252, 0.9284, 0.3507], ["O", 0.5427, 0.666, 0.774], ["Ti", 0.0613, 0.1225, 0.3483], ["Ti", 0.1773, 0.5267, 0.3101], ["Al", 0.0813, 0.8581, 0.8239], ["O", 0.663, 0.5071, 0.8115], ["O", 0.0841, 0.7191, 0.7076], ["Ti", 0.0627, 0.0749, 0.6498], ["O", 0.6387, 0.6845, 0.2964], ["Al", 0.1915, 0.9659, 0.4175], ["Ti", 0.7841, 0.2645, 0.7501], ["O", 0.466, 0.9585, 0.2943], ["Al", 0.6275, 0.2958, 0.3054], ["Al", 0.6691, 0.0046, 0.548], ["N", 0.9457, 0.182, 0.3838], ["O", 0.7351, 0.6141, 0.5333], ["Ti", 0.5712, 0.7654, 0.6258], ["Al", 0.2359, 0.0582, 0.7636], ["O", 0.0068, 0.1253, 0.7115], ["O", 0.7529, 0.6684, 0.7242], ["Ti", 0.3415, 0.5584, 0.5181], ["N", 0.2655, 0.2431, 0.6492], ["Ti", 0.6306, 0.4049, 0.7555], ["O", 0.1789, 0.5646, 0.6361], ["O", 0.074, 0.0025, 0.794], ["O", 0.17, 0.0026, 0.6015], ["O", 0.7073, 0.8632, 0.5567], ["Al", 0.8238, 0.7278, 0.6596], ["Ti", 0.3476, 0.8556, 0.3423], ["Al", 0.8634, 0.5799, 0.5625], ["O", 0.0046, 0.3953, 0.2892], ["O", 0.4136, 0.9123, 0.4138], ["O", 0.2104, 0.6963, 0.317], ["O", 0.9191, 0.672, 0.6227], ["Ti", 0.9228, 0.3311, 0.354], ["O", 0.2987, 0.4475, 0.4563], ["O", 0.7198, 0.472, 0.3021], ["O", 0.4572, 0.7445, 0.3644], ["O", 0.2696, 0.5396, 0.8309], ["Ti", 0.6449, 0.2781, 0.5351], ["Ti", 0.0891, 0.0514, 0.5334], ["O", 0.8414, 0.8875, 0.4499], ["H", 0.1341, 0.8964, 0.2148], ["H", 0.5255, 0.1951, 0.2225], ["H", 0.5075, 0.0452, 0.2724], ["H", 0.6803, 0.1325, 0.3395], ["H", 0.7152, 0.6335, 0.9047], ["H", 0.1218, 0.9474, 0.9122], ["H", 0.7154, 0.7753, 0.894], ["H", 0.8599, 0.7764, 0.9005]]}, "definitions": "The barrier for holes is the channel's valence edge less the insulator's, and that for electrons is the insulator's conduction edge less the channel's. By our own rule, the glass's valence edge passes over one filled level for every 20 anions, which in oxides usually puts it 0.2 to 0.7 eV under the highest, and with nitrogen can put it further. Its conduction edge passes over up to as many empty levels that are spread over fewer than ten atoms.", "run_times": ["r²SCAN and HSE06 on the channel in our DFT code, 2 runs (3 to 12 atoms): 24 to 45 s each on 16 vCPUs (AMD EPYC, Intel Xeon).", "melt, quench and vibrations of the glass with PET-MAD, 6 runs (112 atoms): 2,227 to 2,305 s each on 4 vCPUs (AMD EPYC).", "r²SCAN relaxation of the glass in our DFT code, 6 runs (112 atoms): 220 to 938 s each on 16 vCPUs (AMD EPYC).", "levels of the glass in our DFT code, once with HSE06 and twice with dielectric-dependent PBE0, 6 runs (112 atoms): 280 to 652 s each on 16 vCPUs (AMD EPYC).", "melt and quench of the film with PET-MAD, 16 runs (145 atoms): 2,297 to 2,906 s each on 4 vCPUs (AMD EPYC, Intel Xeon).", "relaxation of the sheet on the film with PET-MAD and D3, 16 runs (181 atoms): 449 to 1,106 s each on 4 vCPUs (AMD EPYC, Intel Xeon).", "r²SCAN+rVV10 relaxation of the stack in our DFT code, 16 runs (181 atoms): 94 to 203 s each on 16 vCPUs (AMD EPYC, Intel Xeon)."]}